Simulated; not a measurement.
{"step": "SiCl(CH3)2* → Si(CH3)2* + Cl*", "face": "Ru(0001)", "about": "Part of a network of reactions for the thermal atomic layer deposition of Ru on itself. The slab was cut from the crystal at rev-vdW-DF2's lattice (a = 2.711, c = 4.276 Å), and is 6.4 Å thick, with its lowest 50% of atoms held. In rev-vdW-DF2's tests of this slab with Cl, CO and an adatom, a finer k-mesh than the energies' moved an energy of adsorption by up to 0.01 eV (0.5%), a wider cell (where the site was the same) by 0.01 eV (0.6%), and more held layers by 0.07 eV (3.3%), where the percentages are of those energies' mean size.", "method": "Plane-wave PAW DFT in our DFT code. rev-vdW-DF2 made the structures and vibrations, from starts that learned potentials proposed, and r²SCAN+rVV10, optB88-vdW and RPBE are single points on those structures. optB88-vdW is close kin to rev-vdW-DF2, so their agreement shows little, and RPBE has no dispersion, so it binds large fragments too weakly. A star marks what is adsorbed. Each fragment is alone in its cell on a clean face, where a film that grows is crowded and rough. Energies are electronic, with no zero-point energy unless they say so. The slab is Ru64, with its lowest 32 atoms held, in a cell of 1.02 nm² by 25 Å, with a dipole correction. Its k-mesh is 2×2 shifted for structures and 3×3 shifted for energies, which are extrapolated from a Gaussian smearing of 0.2 eV. Each energy had a search for lower electronic states. rev-vdW-DF2's also tested for a magnet, and the other methods have spin only where it found one. Wavenumbers are with the slab held still, so by the reduced mass the stretch of a bond to one of its atoms is too low, by up to about half where that atom is much the lighter. Reactants and products are each at their lowest found, and apart, from runs that aren't among those timed here. Atoms count as bonded within 1.22 times the sum of their covalent radii plus 0.1 Å, and hollows of different stacking aren't told apart.", "search": "The learned potential PET-MAD began 18 scans and 40 guesses with the bonds half made, and refined the lowest, which it also tried at 24 other places. Another learned potential climbed from 32 copies of the lowest tops. DFT tried 4 of the lowest paths, and a lower one may exist. Moves between sites and conformers are taken to be faster than the step. One calculator jumped between all these structures, which is the likely cause of any warning on its trajectory's energy.", "known_errors": ["Against 15 barriers of small molecules on Ru, Rh, Ir and NiAl, derived from measurements (three are those of functionals that match molecular beams, one of them RPBE), the mean absolute error was 0.41 eV (46% of the mean size) in rev-vdW-DF2, 0.50 (55%) in r²SCAN+rVV10, 0.35 (39%) in optB88-vdW and 0.16 (18%) in RPBE. On average rev-vdW-DF2 put the 7 from the gas 0.56 eV (77%) too low, the 5 splittings on the surface 0.29 eV (31%) too low and the 3 recombinations 0.28 eV (22%) too high. In rev-vdW-DF2, 29 differences between them of over 0.2 eV (0.87 on average) were 58% off, and 86% had the right sign. So rev-vdW-DF2 missed our pass mark (0.2 eV and 25%, with differences under 50% off and 85% right in sign). RPBE met it. Trends between faces are barely tested. No measured case had a halogen, a precursor or a large ligand, or was on Mo or a silicide.", "A random 162 steps were searched again on PET-MAD alone, about three times as hard and from another seed. In rev-vdW-DF2 its top was over 0.1 eV lower (about 14% of a typical barrier) in 24, and that much higher in 11. Only 10 of the lower ones were converged saddles that lead to the products, and those were at most 0.5 eV lower.", "As a test of the program alone, VASP made r²SCAN+rVV10 single points on the same structures for 1099 steps of smaller fragments without spin. Its barriers differed from our DFT code's by a mean 0.004 eV (0.6% of their mean size), and by at most 0.03."], "outcome": "The top is a saddle that was converged on DFT's forces, with a negative curvature along its mode. DFT relaxations from its two sides gave the structures before and after it. Those could stop at 0.05 eV/Å, so either may be a shelf and no true minimum.", "top_above_the_reactants_eV": {"rev-vdW-DF2": 0.0, "r²SCAN+rVV10": 0.0, "optB88-vdW": 0.05, "RPBE": 0.12, "range": "0.12 eV, of values near zero (0.05 eV without RPBE)"}, "reaction_energy_eV": {"rev-vdW-DF2": -0.7, "r²SCAN+rVV10": -0.83, "optB88-vdW": -0.55, "RPBE": -0.47, "range": "0.36 eV, 56% of their mean size (0.28 eV without RPBE)", "signs": "agree"}, "rates": {"about": "By transition-state theory, at kT/h over the highest in free energy of the top and the two sides, with no tunnelling, diffusion or count of equivalent paths. Where two fragments meet, a constant is per site, and is to be multiplied by both coverages. The adsorbate's atoms vibrate harmonically on a rigid slab, with imaginary modes and those under 50 cm⁻¹ raised to that, which understates the entropy of what is loosely bound.", "°C": [200, 300, 400], "forward": {"rev-vdW-DF2_zero_point_change_to_the_top_eV": -0.03, "rev-vdW-DF2_prefactor_over_the_top_at_300_°C_per_s": "6.0e+12", "log10_rate_constant_per_s": {"rev-vdW-DF2": [13.0, 13.0, 13.0], "r²SCAN+rVV10": [13.0, 13.0, 13.0], "optB88-vdW": [12.5, 12.6, 12.6], "RPBE": [11.7, 11.9, 12.1], "range": [1.3, 1.1, 0.9], "range_without_RPBE": [0.5, 0.4, 0.4]}}, "backward": {"rev-vdW-DF2_zero_point_change_to_the_top_eV": 0.0, "rev-vdW-DF2_prefactor_over_the_top_at_300_°C_per_s": "2.3e+13", "log10_rate_constant_per_s": {"rev-vdW-DF2": [5.8, 7.2, 8.1], "r²SCAN+rVV10": [4.5, 6.1, 7.2], "optB88-vdW": [6.9, 8.1, 8.9], "RPBE": [7.0, 8.1, 8.9], "range": [2.5, 2.0, 1.7], "range_without_RPBE": [2.4, 2.0, 1.7]}}}, "in_rev-vdW-DF2": {"apart": {"SiCl(CH3)2*": "Si to 1 Ru; Cl to 1 Ru", "Si(CH3)2*": "Si to 3 Ru", "Cl*": "Cl to 3 Ru"}, "along_the_path": {"before": {"eV_against_the_top_on_the_structures_mesh": -0.01, "parting_Si5–Cl10_Å": 2.39, "bonded": "Si to 1 Ru; Cl to 2 Ru"}, "top": {"eV_against_the_top_on_the_structures_mesh": 0.0, "parting_Si5–Cl10_Å": 2.58, "bonded": "Si to 1 Ru; Cl to 3 Ru"}, "after": {"eV_against_the_top_on_the_structures_mesh": -0.62, "parting_Si5–Cl10_Å": 4.49, "bonded": "Si to 3 Ru; Cl to 3 Ru"}}, "at_the_top": {"bonds_to_the_slab_Å": {"Si5–Ru(s)": [2.31], "Cl10–Ru(s)": [2.55, 2.56, 2.79]}, "own_bonds_Å": {"C1–Si5": 1.88, "Si5–C6": 1.88, "Si5–Cl10": 2.58}, "bader_charge_e": 0.03, "bader_charges_e": {"C1": -0.72, "Si5": 1.89, "C6": -0.72, "Cl10": -0.53}, "work_function_eV": {"clean": 5.3, "with_it": 4.58}, "d_band_centre_of_the_bonded_atoms_when_clean_eV": -1.46, "largest_move_of_a_slab_atom_Å": 0.04, "wavenumbers_cm-1": "68i 41 58 78 117 123 141 154 169 191 216 308 642 644 700 736 739 836 1216 1226 1374 1385 1386 1401 2918 2920 2993 2995 3010 3011", "structure_Å": "C1 0.00 0.00 3.43; H2 0.11 -0.65 4.32; H3 -0.93 -0.26 2.90; H4 -0.09 1.04 3.77; Si5 1.51 -0.10 2.31; C6 3.02 -0.01 3.44; H7 3.94 -0.30 2.92; H8 2.89 -0.64 4.33; H9 3.13 1.04 3.76; Cl10 1.51 -2.68 2.11; Ru(s) 1.53 0.25 0.03; Ru(s) 1.52 -4.51 0.00; Ru(s) 0.16 -2.14 0.01; Ru(s) 2.88 -2.14 0.01"}}, "run_times": ["a search for a fragment's poses with the learned potential PET-MAD (74 atoms): 381 s on 16 vCPUs (AMD EPYC).", "a search for a step's saddles with the learned potential PET-MAD (74 atoms): 1,139 s on 16 vCPUs (AMD EPYC).", "rev-vdW-DF2 search for a saddle and its ends in our DFT code, with the learned potential PET-MAD choosing the steps, 2 runs (74 atoms): 612 to 895 s each on 16 vCPUs (AMD EPYC, Intel Xeon).", "rev-vdW-DF2 relaxation of a slab in our DFT code (64 atoms): 29 s on 16 vCPUs (AMD EPYC).", "rev-vdW-DF2 single point on a slab in our DFT code, with a search for lower electronic states, 3 runs (64 to 74 atoms): 18 to 435 s each on 16 vCPUs (AMD EPYC, Intel Xeon).", "r²SCAN+rVV10 single point on a slab in our DFT code, with a search for lower electronic states, 2 runs (64 to 74 atoms): 115 to 292 s each on 16 vCPUs (AMD EPYC, Intel Xeon).", "optB88-vdW single point on a slab in our DFT code, with a search for lower electronic states, 2 runs (64 to 74 atoms): 35 to 133 s each on 16 vCPUs (AMD EPYC, Intel Xeon).", "RPBE single point on a slab in our DFT code, with a search for lower electronic states, 2 runs (64 to 74 atoms): 31 to 72 s each on 16 vCPUs (AMD EPYC, Intel Xeon).", "searches for saddles and their ends with a learned potential, and not DFT (74 atoms): 24 s on one shared H100.", "rev-vdW-DF2 force constants of an adsorbate by finite differences in our DFT code, 2 runs (74 atoms): 596 to 1,382 s each on 16 vCPUs (AMD EPYC, Intel Xeon)."]}